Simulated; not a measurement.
{"formula": "Tl2PdSe2", "space_group": "Pbam", "property": "Seebeck coefficient against doping and temperature", "of": {"carriers": "holes"}, "method": {"name": "Boltzmann equation at a constant relaxation time, on HSE06's bands with spin–orbit coupling, as our own script fitted them to its levels and r²SCAN's", "program": "The DFT code and BoltzTraP2 26.3.1", "known_error": "In our tests on five undoped semimetals at 300 K, it had the wrong sign in two, and missed the measured coefficients by 8 to 79 μV/K, while it gave another, Fe₂VAl, a false gap of about 1 eV. In later tests with the DFT code on ScAs and WSi₂, whose bands overlap by over 1 eV, it had the right signs, and missed their small coefficients by up to 7 μV/K. Our only test on a doped crystal whose bands overlap by over 0.1 eV in r²SCAN was Cu₃SbSe₄, which is really a semiconductor, and there it missed measured coefficients by up to 370 μV/K."}, "notes": ["BoltzTraP2 interpolated the bands from 453 k-points that symmetry leaves distinct, and misses further points near the edges by about 2 meV.", "Each mass is that of one parabolic band with as many holes and the same conductivity or Seebeck coefficient. Those are of the holes alone, and count the undoped crystal's own among them.", "The values without an axis are for grains of all orientations side by side.", "While one sign of carrier conducts, the coefficient depends on how the relaxation time changes with energy, and not on its length. The second set of values has scattering in proportion to the density of states, which in doped crystals missed measurements by more, nearly always falling short, and sometimes had the wrong sign.", "Doping only moves the Fermi level in the static crystal's bands, which is crude at 10²¹ per cm³. Phonon drag and polarons are left out, and whether the crystal can be so doped or so heated isn't calculated."], "caution": "Some of these results are doubtful; see the notes after them.", "structure": {"cell": {"a": 6.035, "b": 11.373, "c": 3.695}, "sites": [["Tl", "4g", 0.1131, 0.347, 0], ["Pd", "2a", 0, 0, 0], ["Se", "4h", 0.1795, 0.1124, 0.5]], "relaxed_in": "r²SCAN+rVV10", "starting_structure": "a calculated one from the Materials Project"}, "values": {"net_doping_per_cm3": [1e+18, 1e+19, 1e+20, 1e+21], "seebeck_coefficient_microvolt_per_K": {"300 K": [5, 235, 91, 42], "600 K": [-89, -20, 146, 71], "900 K": [-81, -62, 91, 94]}, "seebeck_coefficient_with_scattering_by_density_of_states_microvolt_per_K": {"300 K": [-11, 192, 62, 17], "600 K": [24, 62, 99, 24], "900 K": [36, 45, 86, 39]}, "seebeck_coefficient_by_axis_microvolt_per_K": {"a": {"300 K": [-286, 153, 93, 67], "600 K": [-296, -260, 134, 103], "900 K": [-239, -227, -34, 124]}, "b": {"300 K": [212, 250, 88, 27], "600 K": [91, 136, 146, 49], "900 K": [67, 80, 142, 68]}, "c": {"300 K": [-196, 204, 103, 53], "600 K": [-206, -147, 150, 92], "900 K": [-163, -146, 43, 121]}}, "conductivity_over_relaxation_time_1e18_per_ohm_m_s": {"300 K": [0.24, 0.64, 6.0, 43], "600 K": [2.3, 2.3, 5.8, 42], "900 K": [6.4, 6.4, 7.5, 41]}, "conductivity_over_relaxation_time_by_axis_1e18_per_ohm_m_s": {"a": {"300 K": [0.13, 0.15, 1.2, 26], "600 K": [1.5, 1.3, 1.5, 24], "900 K": [4.6, 4.4, 3.4, 23]}, "b": {"300 K": [0.38, 1.5, 13, 69], "600 K": [3.1, 3.6, 12, 67], "900 K": [8.4, 8.7, 13, 63]}, "c": {"300 K": [0.21, 0.33, 3.2, 35], "600 K": [2.2, 1.9, 3.5, 36], "900 K": [6.2, 6.0, 5.8, 36]}}, "undoped_seebeck_coefficient_microvolt_per_K": {"300 K": -100, "600 K": -97, "900 K": -83}, "undoped_seebeck_coefficient_with_scattering_by_density_of_states_microvolt_per_K": {"300 K": -85, "600 K": 20, "900 K": 35}, "undoped_seebeck_coefficient_by_axis_microvolt_per_K": {"a": {"300 K": -332, "600 K": -299, "900 K": -240}, "b": {"300 K": 136, "600 K": 85, "900 K": 65}, "c": {"300 K": -267, "600 K": -211, "900 K": -165}}, "undoped_conductivity_over_relaxation_time_1e18_per_ohm_m_s": {"300 K": 0.24, "600 K": 2.3, "900 K": 6.4}, "undoped_conductivity_over_relaxation_time_by_axis_1e18_per_ohm_m_s": {"a": {"300 K": 0.16, "600 K": 1.6, "900 K": 4.7}, "b": {"300 K": 0.33, "600 K": 3.1, "900 K": 8.4}, "c": {"300 K": 0.24, "600 K": 2.2, "900 K": 6.2}}, "undoped_carriers_of_each_sign_per_cm3": {"300 K": 1.5e+18, "600 K": 1.7e+19, "900 K": 5.4e+19}, "fermi_level_below_the_valence_band_top_eV": {"300 K": [-0.05, -0.01, 0.1, 0.37], "600 K": [-0.05, -0.03, 0.07, 0.36], "900 K": [-0.03, -0.02, 0.05, 0.34]}, "conductivity_mass_in_electron_masses": {"300 K": [0.46, 0.46, 0.47, 0.65], "600 K": [0.49, 0.49, 0.51, 0.67], "900 K": [0.54, 0.54, 0.55, 0.69]}, "seebeck_mass_in_electron_masses": {"300 K": [0.76, 0.75, 0.7, 1.4], "600 K": [0.74, 0.74, 0.75, 1.2], "900 K": [0.82, 0.82, 0.85, 1.1]}, "highest_power_factor_over_relaxation_time_1e10_W_per_m_K2_s": {"300 K": 7.8, "600 K": 22, "900 K": 37}, "doping_at_that_power_factor_per_cm3": {"300 K": 9e+20, "600 K": 9e+20, "900 K": 8e+20}, "seebeck_coefficient_at_that_power_factor_microvolt_per_K": {"300 K": 45, "600 K": 77, "900 K": 103}, "with_a_coefficient_of_at_least_100_microvolt_per_K": {"highest_power_factor_over_relaxation_time_1e10_W_per_m_K2_s": {"300 K": 5.6, "600 K": 17}, "doping_at_that_power_factor_per_cm3": {"300 K": 4e+19, "600 K": 3e+20}, "seebeck_coefficient_at_that_power_factor_microvolt_per_K": {"300 K": 144, "600 K": 100}}, "gap_of_these_bands_eV": 0.11}, "ground_state": {"method": "r²SCAN+rVV10", "program": "dft", "energy_above_hull_meV_per_atom": 0, "magnetic_order": "none"}, "notes_on_the_results": {"notes": ["The bands are r²SCAN's, corrected by a fit to HSE06's own levels at 51 k-points. Near the edges the fit misses a point that is left out of it by about 9 meV, on average.", "The bands have a gap of 0.11 eV, against an overlap of 0.22 eV in r²SCAN with spin–orbit coupling. A narrow gap or an overlap can change much with the method, and these results with it. HSE06 was made self-consistent on a thin k-mesh, which can widen a narrow gap by about 0.05 eV.", "Within 0.3 eV of their top, the valence bands have maxima at Γ (one valley) and at the zone-boundary point k = (0.5, 0.5, 0) (one valley, shared by 2 bands, 0.30 eV lower). Here k is in the reciprocal axes of the conventional cell. Near the valence band's top the fit misses one of HSE06's own levels by 36 meV, so a valley there may be only the fit's, and the holes' masses and coefficients may be well off. Valleys with a barrier of under 15 meV between them count as one.", "If the real crystal has a gap, even HSE06 may leave it too narrow or closed, since the structure was relaxed without one, which can move the bonds that set it.", "The undoped crystal's own electrons and holes change the coefficient by 10 μV/K or more up to 10¹⁹ per cm³ at 300 K, up to 10²⁰ at 600 K and up to 10²⁰ at 900 K, and the second set's often at heavier doping and lower temperature too. Those values, of which some even have their sign reversed, hang on the gap, and on giving electrons and holes the same relaxation time.", "The undoped values hang on the gap, and the coefficient above all on the assumption that electrons and holes have the same relaxation time. At 600 and 900 K the two sets disagree even in its sign, so the bands alone don't settle it.", "The highest power factor is sought among the dopings of 10¹⁷ to 10²¹ per cm³ that give the coefficient the carriers' own sign, and leave the Fermi level within 0.5 eV of the gap. At 300 and 600 K its coefficient is under 100 μV/K in size, so the carriers' own conduction of heat would leave a poor thermoelectric.", "The remaining notes are on the crystal's structure and ground state.", "The ground state's bands, in r²SCAN+rVV10, touch or overlap only slightly, and that functional can close a real gap.", "Spin–orbit coupling takes the ground state's density of states at the Fermi level from 0.08 to 0.12 per eV per atom."]}, "run_times": {"this_property": ["r²SCAN single point, 2 runs (10 atoms): 7 s (32 k-points) and 24 s (360 k-points) on 4 vCPUs (Intel Xeon).", "r²SCAN single point with band energies, 2 runs (10 atoms, 192 k-points): 13 s (bands at 190 k-points) and 16 s (bands at 536 k-points) on 16 vCPUs (Intel Xeon).", "r²SCAN single point with band energies, 2 runs (10 atoms, 192 k-points): 19 s (bands at 10 k-points) and 21 s (bands at 21 k-points) on 4 vCPUs (Intel Xeon).", "r²SCAN+SOC single point with band energies, 11 runs (10 atoms, 216 k-points): from 21 s to 71 s (both of those: bands at 77 k-points) on 16 vCPUs, summing to 6.1 min.", "Gaussian-process model of a hybrid's correction to the bands, 4 runs: 1 to 2 s each on 4 vCPUs (AMD EPYC), summing to 7 s.", "HSE06+SOC single point with band energies, 4 runs (10 atoms, 20 k-points, light settings): from 58 s (bands at 9 k-points) to 3.2 min (bands at 12 k-points) on 16 vCPUs, summing to 7.2 min.", "BoltzTraP2, band interpolation and Boltzmann transport (10 atoms, 8 bands, 453 irreducible k-points): 4 s on 4 vCPUs (AMD EPYC).", "BoltzTraP2, band interpolation and search for valleys (10 atoms, 8 bands, 453 irreducible k-points): 3 s on 4 vCPUs (AMD EPYC).", "Together these used 3.8 vCPU-hours."]}}